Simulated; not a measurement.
{"formula": "CaAgScTe3", "space_group": "P2_1/m", "property": "effective masses", "method": {"name": "r²SCAN+rVV10 without spin–orbit coupling or phonons, as the bare bands' conductivity masses, averaged over each edge's carriers at 300 K", "program": "Our DFT code and BoltzTraP2 26.3.1", "known_error": "In our tests against HSE06 with spin–orbit coupling, r²SCAN's mean masses were 8% off for the electrons of 12 semiconductors and 13% off for the holes of nine, which were mostly too light."}, "notes": ["A carrier's mass is the harmonic mean over directions.", "The distance to the next band is the least at one k-point, among the states within 0.1 eV of the edge.", "Spin–orbit coupling on its heavy atoms can change the masses markedly.", "Coordinates of k are in the reciprocal axes of the conventional cell.", "The remaining notes are on the crystal's structure and ground state.", "r²SCAN+rVV10 puts Cu's and Ag's filled d levels too high, so such a compound's gap is typically 0.6 to 1.1 eV too narrow, and can close.", "With spin–orbit coupling a gap in r²SCAN+rVV10 is usually too narrow, so it needn't be nearer the real one than the gap without."], "values": {"electron_mass_mₑ": 0.47, "electron_masses_by_direction_mₑ": {"at 5° from a": 0.3, "along b": 0.38, "at 5° from the normal to the ab plane": 2.1}, "electron_density_of_states_mass_mₑ": 0.59, "effective_density_of_conduction_states_at_300_K_per_cm3": 1.1e+19, "conduction_bottom_at": "zone-boundary point k = (0, 0, 0.5)", "distance_to_the_next_conduction_band_eV": 0.2, "hole_mass_mₑ": 0.37, "hole_masses_by_direction_mₑ": {"along b": 0.16, "at 7° from the normal to the bc plane": 0.93, "at 7° from c": 1.6}, "hole_density_of_states_mass_mₑ": 0.57, "effective_density_of_valence_states_at_300_K_per_cm3": 1.1e+19, "valence_top_at": "Γ", "distance_to_the_next_valence_band_eV": 0.14}, "structure": {"cell": {"a": 8.201, "b": 4.201, "c": 9.943, "beta": 104.17}, "sites": [["Ag", "2e", 0.0835, 0.25, 0.0858], ["Ca", "2e", 0.2147, 0.25, 0.7736], ["Sc", "2e", 0.6809, 0.25, 0.6704], ["Te", "2e", 0.081, 0.25, 0.3622], ["Te", "2e", 0.576, 0.25, 0.3599], ["Te", "2e", 0.7107, 0.25, 0.9712]], "relaxed_in": "r²SCAN+rVV10", "starting_structure": "a calculated one from the Alexandria database"}, "ground_state": {"method": "r²SCAN+rVV10", "program": "our DFT code", "energy_above_hull_meV_per_atom": 15, "magnetic_order": "none"}, "repeats": [{"of": "a calculation of effective masses", "report": ["Carrier masses, on the structure that our DFT code relaxed, by BoltzTraP2 on VASP's bands in r²SCAN+rVV10 without spin–orbit coupling, whose gap is 0.51 eV. They are averaged over the carriers in all of a band edge's valleys at 300 K, with one relaxation time. Below, k is in the reciprocal axes of the conventional cell.", "Electrons, whose edge lies at the zone-boundary point k = (0, 0, 0.5): 0.30 mₑ at 5° from a, 0.38 along b and 2.11 at 5° from the normal to the ab plane, with a harmonic mean of 0.47. Their density-of-states mass, with all bands and valleys, is 0.59 mₑ. At the edge's own wavevector, the next band lies 0.43 eV higher. Among the states within 0.1 eV of the edge, that vertical distance falls to about 0.20 eV.", "Holes, whose edge lies at Γ: 0.15 mₑ along b, 0.93 at 7° from the normal to the bc plane and 1.57 at 7° from c, with a harmonic mean of 0.37. Their density-of-states mass, with all bands and valleys, is 0.57 mₑ. At the edge's own wavevector, the next band lies 0.23 eV lower. Among the states within 0.1 eV of the edge, that vertical distance falls to about 0.13 eV.", "Each run chooses its own uniform k-mesh, which here has 160 points, so part of any difference from another run may be the mesh's."], "run_times": {"this_calculation": ["BoltzTraP2, band interpolation and Boltzmann transport (12 atoms, 5 bands, 667 irreducible k-points): 23 s on 4 vCPUs (AMD EPYC)."]}}], "run_times": {"this_property": ["Our DFT code, r²SCAN+rVV10 single point with band energies, 6 runs (12 atoms, 72 k-points): from 13 s (bands at 50 k-points) to 28 s (bands at 320 k-points) on 16 vCPUs (AMD EPYC), summing to 2.0 min.", "BoltzTraP2, band interpolation and Boltzmann transport (12 atoms, 5 bands, 670 irreducible k-points): 19 s on 4 vCPUs (AMD EPYC).", "Together these used 34 vCPU-minutes."]}}